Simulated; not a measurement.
{"formula": "CaLa2Co4Ga2", "space_group": "C2/m", "property": "electric field gradients and quadrupole couplings", "method": {"name": "r²SCAN", "program": "dft", "known_error": "In our tests on 74 crystals, none a known magnet or with a U, 83 quadrupole couplings lay typically 10% from the measured ones, but small ones can be far off, and in four salts with nearly degenerate d orbitals Fe's Mössbauer splittings were mostly 1.6 to 3 times too large."}, "notes": ["The gradients are for atoms at rest. Vzz is the tensor's principal value of largest size. A coupling is the size of eQVzz/h, for the isotope's tabulated quadrupole moment Q (Stone, IAEA, INDC(NDS)-0833, 2021). A site's number counts its element's sites in the structure's order.", "The gradients are those of the magnetic state, whose order, uneven filling of the orbitals or slight distortion can give a site a gradient or an asymmetry that the structure's symmetry forbids. Where it makes a site's atoms differ, the largest is given. An NQR line leaves out the hyperfine field of that order, which would split it.", "The remaining notes are on the crystal's structure and ground state.", "r²SCAN puts the magnetic metals Cr, Fe and Co too low in energy beside many of their compounds, so one that has been made can seem unstable, most of all where that element is among its competing phases.", "r²SCAN can give a metal moments that are too large, or that the real one lacks, and can choose the wrong order."], "caution": "Some of these results are doubtful; see the notes after them.", "values": {"sites": {"Ca": {"Vzz_1e21_V_per_m2": -4.87, "asymmetry": 0.09, "isotope": "43Ca", "quadrupole_coupling_size_MHz": 4.8, "highest_NQR_line_MHz": 1.03}, "La": {"Vzz_1e21_V_per_m2": 14.1, "asymmetry": 0.81, "isotope": "139La", "quadrupole_coupling_size_MHz": 70.2, "highest_NQR_line_MHz": 14.0}, "Co1": {"Vzz_1e21_V_per_m2": -2.5, "asymmetry": 0.89, "isotope": "59Co", "quadrupole_coupling_size_MHz": 25.4, "highest_NQR_line_MHz": 4.98}, "Co2": {"Vzz_1e21_V_per_m2": 3.36, "asymmetry": 0.2, "isotope": "59Co", "quadrupole_coupling_size_MHz": 34.1, "highest_NQR_line_MHz": 7.29}, "Ga": {"Vzz_1e21_V_per_m2": 9.21, "asymmetry": 0.32, "Vzz_axis": "at 86° to its shortest bond (to Co)", "isotope": "69Ga", "quadrupole_coupling_size_MHz": 38.1, "highest_NQR_line_MHz": 19.4}}}, "structure": {"cell": {"a": 10.548, "b": 4.243, "c": 8.416, "beta": 107.89}, "sites": [["Ca", "2a", 0, 0, 0], ["La", "4i", 0.3863, 0, 0.6278], ["Co", "4i", 0.0878, 0, 0.6281], ["Co", "4i", 0.2381, 0, 0.9221], ["Ga", "4i", 0.305, 0, 0.2268]], "relaxed_in": "r²SCAN", "starting_structure": "a calculated one from the Open Quantum Materials Database"}, "ground_state": {"method": "r²SCAN", "program": "dft", "energy_above_hull_meV_per_atom": 115, "magnetic_order": "ferromagnetic"}, "notes_on_the_results": {"notes": ["By Löwdin's projections, Ga's p orbital along the axis of Vzz holds 0.88 electrons, and the two across it 0.95 each on average. These counts move charge from anions to cations, so they compare only between sites with like neighbours, and to about 0.03 electron. In our tests an imbalance of under 0.2 electron followed the gradient poorly.", "At Ca, La, Co1 and Co2, a coarser mesh of k-points may change the gradient by up to a quarter, or by 0.04 × 10²¹ V/m² where it is small.", "Where the asymmetry is near 1, Vzz's sign and axis say little."]}, "run_times": {"this_property": ["r²SCAN single point with electric field gradients, 2 runs (9 atoms, spin-polarised): 2.2 min (1,200 k-points) and 2.3 min (2,400 k-points) on 16 vCPUs.", "r²SCAN single point (9 atoms, 576 k-points, spin-polarised): 83 s on 16 vCPUs (Intel Xeon).", "Together these used 94 vCPU-minutes."]}}